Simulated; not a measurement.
{"formula": "Ga7AlAs8", "space_group": "F-43m", "property": "a dopant's or impurity's charge states, levels and formation energy", "of": {"defect": "Be on Ga's site", "site": ["Ga", "4a", 0, 0, 0]}, "series": ["Guests on Ga's site in Ga7AlAs8 (F-43m)", "Be on Ga's site in different crystals"], "results": {"r²SCAN": {"method": {"name": "r²SCAN supercell at one k-point, searched from several starting structures in PBEsol, corrected for its size, and set against HSE06's band edges, with the energies of the states that are stable or nearly so from a larger supercell of 128 atoms at four k-points", "program": "VASP 6.6.1 for the supercells and the alignment of the band edges, and our DFT code for the host's permittivities, gap in HSE06 and competing phases, with our own scripts for the search, the relaxations and the size correction", "known_error": "As it's run here, 23 levels of single acceptors were 0.20 eV from measured ones on average, or 48% of their mean depth, and mostly too deep. It gave no value for 1 more, which may be the harder ones. The tests of the method as it's run here weren't blind: the calculation, and our rules for which values count, were refined after results on those cases had been seen, though nothing was fitted to them. With earlier builds and no larger supercell, a blind test missed our pass mark on 15 acceptors, whose depths were 0.20 eV from measured ones on average (75% of the mean depth), and mostly too large. Formation energies were checked only for 8 interstitial 3d metals in Si, and were 0.43 eV (16%) from measured ones on average, and mostly too low.", "formation_energies": "They are VASP's, all lowered by 0.01 eV, which is our DFT code's difference from it on single points at a charge of −1, each with its own elements. That is because VASP's PAW files here are lighter."}, "values": {"host_band_gap_in_HSE06_eV": 1.48, "stable_charges": [0, -1], "transition_levels": [{"charges": "0/-1", "rests_on": "a hydrogen-like model with r²SCAN's band mass", "above_valence_band_eV": 0.04, "below_conduction_band_eV": 1.45, "kind": "shallow acceptor"}], "formation_energy_with_fermi_level_at_valence_band_top_eV": {"0": 0.52, "-1": 0.56}, "formation_energy_with_fermi_level_in_mid_gap_eV": -0.19, "growth_for_these_energies": {"favours_the_defect": "most", "chemical_potentials_from_elements_at_0_K_eV": {"Be": -0.1, "Ga": -0.6}, "in_equilibrium_with": ["solid Be₃As₂ from our own calculations", "solid BeAs₂ (structure by analogy)", "solid GaAs from the Materials Project"]}}, "bader_charges": {"method": "Bader's partition of r²SCAN's density in our DFT code, on VASP's structures and spins, in units of e. They are usually much smaller than formal charges.", "by_the_cell's_charge": {"−1": {"guest": 1.58, "atom_that_it_replaces": 0.77, "nearest_neighbours": [{"element": "As", "count": 4, "mean_charge": -1.0, "in_the_perfect_crystal": -0.77}]}}}, "second_code": {"method": "Our DFT code repeated the stable states in r²SCAN as single points on VASP's structures and spins, with its own PAW files and its own energies of the elements. It then searched each for a lower electronic state, with the spin free and the atoms held. The structures, the band edges, any change in a larger supercell and any hydrogen-like estimate are taken from the first calculation, so those aren't checked.", "formation_energy_from_the_elements_in_mid_gap": {"VASP_eV": 0.32, "dft_eV": 0.32, "difference_as_percent": -2.5}, "search_by_charge": {"−1": "It found no state more than 0.05 eV lower."}}}, "HSE06": {"method": {"name": "HSE06 supercell at one k-point, with the atoms relaxed from where r²SCAN left them after a search in PBEsol, and corrected for its size, with r²SCAN's changes of energy in a larger supercell of 128 atoms at four k-points", "program": "Our DFT code, after the semilocal runs in VASP 6.6.1, with our own scripts for the search, the relaxations and the size correction", "known_error": "As it's run here, 22 levels of single acceptors were 0.12 eV from measured ones on average, or 29% of their mean depth. It gave no value for 2 more, which may be the harder ones. The tests of the method as it's run here weren't blind: the calculation, and our rules for which values count, were refined after results on those cases had been seen, though nothing was fitted to them."}, "values": {"host_band_gap_eV": 1.48, "stable_charges": [0, -1], "transition_levels": [{"charges": "0/-1", "rests_on": "a hydrogen-like model with r²SCAN's band mass", "above_valence_band_eV": 0.04, "below_conduction_band_eV": 1.45, "kind": "shallow acceptor"}]}}, "DD-RSH-CAM": {"method": {"name": "DD-RSH-CAM supercell at one k-point, with the atoms relaxed from where r²SCAN left them after a search in PBEsol, and corrected for its size, with r²SCAN's changes of energy in a larger supercell of 128 atoms at four k-points", "program": "Our DFT code, after the semilocal runs in VASP 6.6.1, with our own scripts for the search, the relaxations and the size correction", "known_error": "As it's run here, 20 levels of single acceptors were 0.53 eV from measured ones on average, or 122% of their mean depth, and mostly too deep. We count that as a miss. It gave no value for 4 more, which may be the harder ones. The tests of the method as it's run here weren't blind: the calculation, and our rules for which values count, were refined after results on those cases had been seen, though nothing was fitted to them."}, "values": {"host_band_gap_eV": 1.71, "stable_charges": [0, -1], "transition_levels": [{"charges": "0/-1", "rests_on": "a hydrogen-like model with r²SCAN's band mass", "above_valence_band_eV": 0.04, "below_conduction_band_eV": 1.67, "kind": "shallow acceptor"}]}}}, "agreement": "The functionals r²SCAN, HSE06 and DD-RSH-CAM agree that this defect can turn negative (an acceptor level), and that it is stable at a charge of 0 and −1. A level counts here however deep it is, and needn't dope the crystal. The one level that can be compared is (0/−1): r²SCAN, HSE06 and DD-RSH-CAM make it shallow by the same hydrogen-like model, and differ by 1% of the gap. These results aren't independent: the hybrids start from r²SCAN's structures and spins, or from each other's, and try no other charge, and r²SCAN takes HSE06's band edges.", "formation_energy_from_the_elements_in_mid_gap": {"about": "The guest comes from its element at 0 K, and any atom that it replaces returns to its own, so no compound limits their chemical potentials. The Fermi level is in the middle of HSE06's gap, and each method has its own lowest charge there. The elements have r²SCAN's structures and magnetic orders in each method, but for weak moments and moves worth under 0.05 eV, and any change that r²SCAN found in a larger supercell is added in each. Unless it's noted otherwise, the r²SCAN and rev-vdW-DF2 values are VASP's, shifted by our DFT code's difference from it on single points in r²SCAN. The HSE06 value comes from the same code and supercells as its levels, with no dispersion forces. The rev-vdW-DF2 value comes from single points in VASP on r²SCAN's structures and spins, at each charge within 0.5 eV of the lowest in r²SCAN. HSE06's and rev-vdW-DF2's formation energies haven't been checked against measurements.", "r²SCAN": {"program": "VASP, shifted towards our DFT code", "charge": -1, "energy_eV": 0.32}, "HSE06": {"program": "our DFT code", "charge": -1, "energy_eV": 0.35, "by_charge_with_fermi_level_at_valence_band_top_eV": {"−1": 1.09}}, "rev-vdW-DF2": {"program": "VASP, shifted towards our DFT code", "charge": -1, "energy_eV": 0.04}, "agreement": {"on_the_sign": "too near zero to tell", "spread_eV": 0.31, "spread_as_percent_of_the_mean_size": 131}}, "explaining_quantities": {"about": "These are for the first supercell, and the charges that came out stable, except those whose energy is only an estimate. Each functional relaxes from the last one's structure, and stops once it's predicted to gain under 8 meV more (16 in r²SCAN, after its first step), so distances may be a few hundredths of an Å off its own minimum, or still the last one's. One k-point can split bonds that should be equal, by as much as 6% for a soft centre in a narrow gap, and so a splitting of that size doesn't show a real distortion. A guest's move off its site may be false too. Orbitals are Kohn–Sham ones at the supercell's one k-point, which misses the band edges, and count from that functional's own valence-band top with no correction for the cell's charge, so they aren't transition levels. The nearest atoms needn't all be bonded.", "host_band_edges_on_r²SCAN's_structure_with_the_mean_potentials_aligned": {"r²SCAN": {"valence_band_top_eV": 0.0, "conduction_band_bottom_eV": 1.06}, "HSE06": {"valence_band_top_eV": -0.17, "conduction_band_bottom_eV": 1.31}}, "host_static_permittivity_in_r²SCAN_principal_values": [13.1, 13.1, 13.1], "r²SCAN": {"moments_and_shares": "within VASP's atomic spheres", "nearest_atoms_of_the_replaced_atom_Å": {"As": [2.45, 2.46, 2.46, 2.46]}, "by_charge": {"-1": {"no_atom_moved_in_this_functional": true, "nearest_atoms_Å": {"As": [2.28, 2.28, 2.28, 2.28]}, "guest_off_its_site_Å": 0.04, "largest_move_of_a_host_atom_Å": 0.21, "the_cell's_moment_μB": 0, "highest_filled_orbital": {"eV": -0.13, "percent_on_the_guest": 1}, "lowest_empty_orbital": {"eV": 1.62, "percent_on_the_guest": 1}}}}, "HSE06": {"moments_and_shares": "Hirshfeld's and Voronoi's, in our DFT code", "nearest_atoms_of_the_replaced_atom_Å": {"As": [2.45, 2.46, 2.46, 2.46]}, "by_charge": {"-1": {"nearest_atoms_Å": {"As": [2.28, 2.28, 2.28, 2.3]}, "guest_off_its_site_Å": 0.03, "largest_move_of_a_host_atom_Å": 0.19, "the_cell's_moment_μB": 0, "highest_filled_orbital": {"eV": -0.16, "percent_on_the_guest": 1}, "lowest_empty_orbital": {"eV": 2.04, "percent_on_the_guest": 1}}}}, "DD-RSH-CAM": {"moments_and_shares": "Hirshfeld's and Voronoi's, in our DFT code", "nearest_atoms_of_the_replaced_atom_Å": {"As": [2.46, 2.46, 2.46, 2.46]}, "by_charge": {"-1": {"no_atom_moved_in_this_functional": true, "nearest_atoms_Å": {"As": [2.28, 2.28, 2.28, 2.29]}, "guest_off_its_site_Å": 0.04, "largest_move_of_a_host_atom_Å": 0.21, "the_cell's_moment_μB": 0, "highest_filled_orbital": {"eV": -0.15, "percent_on_the_guest": 1}, "lowest_empty_orbital": {"eV": 2.16, "percent_on_the_guest": 1}}}}}, "structure": {"host": {"relaxed_in": "r²SCAN", "relaxed_by": "our DFT code", "cell": {"a": 11.34}, "sites": [["Ga", "4a", 0, 0, 0], ["Ga", "24g", 0.0002, 0.25, 0.25], ["Al", "4b", 0.5, 0.5, 0.5], ["As", "16e", 0.3751, 0.3751, 0.3751], ["As", "16e", 0.875, 0.875, 0.875]], "starting_structure": "an ordered model of a disordered alloy, made by putting other elements into a structure from the Materials Project or the Crystallography Open Database and relaxing it with the learned potential PET-OMat"}, "defect_in_r²SCAN": {"supercell_vectors_Å": [[0.0, 11.34, 0.0], [-11.34, 0.0, 0.0], [0.0, 0.0, 11.34]], "the_16_nearest_atoms_from_the_guest_by_charge_Å": {"-1": [["As", -1.29, 1.36, 1.29], ["As", 1.36, -1.29, 1.29], ["As", -1.29, -1.29, -1.36], ["As", 1.32, 1.32, -1.32], ["Ga", -2.77, 0.06, 2.77], ["Ga", 0.06, -2.77, 2.77], ["Ga", -2.77, -2.77, -0.07], ["Ga", 0.01, 2.82, 2.77], ["Ga", 2.82, 0.01, 2.77], ["Ga", -2.77, 0.01, -2.82], ["Ga", -2.77, 2.82, -0.01], ["Ga", 2.82, -2.77, -0.01], ["Ga", 0.01, -2.77, -2.82], ["Ga", 2.81, 2.81, -0.05], ["Ga", 2.81, 0.05, -2.81], ["Ga", 0.05, 2.81, -2.81]]}}}, "notes": {"on all the methods": ["Charges from +1 to −1 were calculated, in a supercell of 64 atoms whose images lie 11.3 Å apart. There, at one mean-value k-point, away from Γ, VASP relaxed 23 defect structures with PBEsol, and then, with r²SCAN, the best at each charge that the defect held. A relaxation stops, often at its first step in the second functional, once it is predicted to gain under 4 meV more in the first or 8 meV in the second (16 after its first step), and that gain is counted. One that runs out of steps may have up to 50 meV left. The size correction (after Kumagai and Oba) uses a static permittivity of 13.1. Of the structures in PBEsol, 4 began from random distortions on the reported site, at a charge of −1. Where PBEsol left other forms near the best there, the lowest few were relaxed in r²SCAN too. That stage found no clearly lower state that is counted. Each of two sites of Ga had its own search through the charges. The numbers here are for the site Ga1, on which the defect costs least in r²SCAN, to within 0.05 eV, at a charge of −1.", "The levels on the other site are only for information, and are from r²SCAN's energies in the first supercell, counted from HSE06's valence-band top. On Ga2 it costs 0.01 eV more in mid-gap, and has (0/−1) shallow, about 0.036 eV from the valence-band top by a hydrogen-like model.", "Only the nearest neighbours are listed, so longer bonds may be left out.", "An element's sites are numbered in the order in which the structure lists them.", "Every value leaves out spin–orbit coupling, which in r²SCAN narrows the host's gap by 0.10 eV (10%).", "The host was relaxed with its symmetry kept. On a coarser k-mesh that both codes took, VASP's gap with the supercell's PAW files differs from our DFT code's in HSE06 by −0.015 eV (−1.0%), and in DD-RSH-CAM by −0.066 eV (−3.8%). The conduction-band bottom is set by our DFT code's gap, so depths below it from VASP's cells would change by as much against VASP's own.", "DD-RSH-CAM's share of exact exchange comes from the electronic permittivity in r²SCAN, and wasn't made self-consistent. Fitted to the screening in the random-phase approximation on r²SCAN's bands, its inverse range is 1.20 Å⁻¹.", "The search can still miss a lower structure. In 91 settled defects of a random sample, twelve further random starting structures at each charge that they held lowered the least energy at some Fermi level by over 0.1 eV in 11, in r²SCAN's first supercell. The median of those falls was 0.4 eV (17% of the gap), and the largest 1.9 eV. Counting unstable charges too, 27 of 424 states fell by over 0.1 eV. This record's values include no such further random structures.", "To scale any error here, 0.1 eV is 6.7% of this crystal's gap in HSE06. The tests and other runs of ours that the methods' notes cite mostly used earlier builds of the programs."], "on r²SCAN": ["Aligned by the mean electrostatic potential, HSE06's valence-band top lies 0.17 eV below r²SCAN's, and its conduction-band bottom 0.25 eV above r²SCAN's, whose gap is 1.06 eV with the supercell's settings. Unless it is said below, a deep level stays put while those edges move, so its depth changes by that edge's shift.", "With r²SCAN, VASP also relaxed the states that are stable or nearly so in a larger supercell, of 128 atoms whose images lie 16.0 Å apart, and corrected them likewise. That changed their energies by −0.01 eV at −1. In that cell they and the perfect crystal were last relaxed with four k-points in place of one, which by itself changed their energies by up to 0.01 eV. The results include those changes, while the structures are the first cell's. Any other charge takes the change of the nearest one that was repeated. Counting from the valence-band top, the first cell alone gave (0/−1) shallow, about 0.036 eV from the valence-band top by a hydrogen-like model.", "The level (0/−1) is shallow: no deeper state of its hole was found by a search that began in PBEsol, and a hydrogen-like model with a calculated band mass of 0.45 free-electron masses binds it by roughly 0.036 eV.", "At a charge of −1, it has 4 As at 2.28 Å, where Ga had 4 As at 2.46 Å.", "These energies put the crystal 2 meV per atom above its competing phases of other formulas, which is within the functional's error, so it is taken as level with them, which narrows the chemical potentials' range or fixes them.", "With the Fermi level less than 0.93 eV below the conduction-band bottom its energy is below zero, so it would form until it had pushed the Fermi level back.", "The chemical potentials rest on energies at 0 K in r²SCAN, by our DFT code, of the elements, the host and any competing phases, each relaxed within its symmetry and searched for lower magnetic states in small cells. Those phases were picked from lists of known and predicted crystals by earlier calculations and learned potentials' estimates, so one may have been missed. Unmeasured cells that seem to be only the host with a little of the guest weren't counted.", "The potentials depend on a compound of which our lists have no measured structure. If it isn't really so stable, the defect would usually cost less."], "on HSE06": ["Our DFT code then relaxed the perfect cell and two of the defect's structures in HSE06, on the same lattice. The perfect cell's atoms hardly moved. The valence-band top and the gap of 1.48 eV are HSE06's by our DFT code for the crystal's own cell, whose atoms were relaxed likewise, but on a k-mesh and with its symmetry kept. That hardly changed the gap.", "At each structure's end our DFT code searched for a lower electronic state, with the net spin free. The atoms were held in that search, so it can miss a state that is lower only once they have moved. For the states that count it found none more than 0.03 eV lower.", "With r²SCAN, VASP also relaxed the states that are stable or nearly so in a larger supercell, of 128 atoms whose images lie 16.0 Å apart, and corrected them likewise. That changed their energies by −0.01 eV at −1. In that cell they and the perfect crystal were last relaxed with four k-points in place of one, which by itself changed their energies by up to 0.01 eV. HSE06 wasn't run in that cell, and its energies at those charges are given the same changes. Any other charge takes the change of the nearest one that was repeated.", "As the Fermi level rises through the gap, the defect's charge goes from 0 to −1. (0/−1) is shallow: no deeper state of its hole was found, and a hydrogen-like model with a calculated band mass of 0.45 free-electron masses binds it by roughly 0.036 eV. No positive state was found to be stable in the gap.", "Counting from the valence-band top, the study from r²SCAN's energies, in the same gap, has (0/−1) shallow, about 0.036 eV from the valence-band top by a hydrogen-like model.", "At a charge of −1, it has 4 As at 2.29 Å, where Ga had 4 As at 2.46 Å.", "In HSE06 some of the charge is in a band at a charge of 0, so that state is left out.", "The defect's own relaxation in HSE06 gained 0.00 eV at −1.", "These further numbers aren't settled. A state at a charge of 0 isn't counted, since some of the charge is in a band. If it is counted, then by HSE06's own states, at 0 and −1, (0/−1) lies 0.03 eV above the valence-band top. The energy of so spread a hole depends on the cell. At its one k-point, the perfect crystal's highest filled level lies 0.22 eV below the valence-band top, and the hole gains up to 0.09 eV by exchange with itself.", "A shallow level's depth isn't the hybrid's own, since the model takes the mass and permittivity that the study in r²SCAN used."], "on DD-RSH-CAM": ["Our DFT code then relaxed the perfect cell and two of the defect's structures in DD-RSH-CAM, on the same lattice. The perfect cell's atoms moved by up to 0.01 Å, which gained 0.00 eV, and the defect's structures were given the same moves beforehand. The valence-band top and the gap of 1.71 eV are DD-RSH-CAM's by our DFT code for the crystal's own cell, whose atoms were relaxed likewise, but on a k-mesh and with its symmetry kept. That hardly changed the gap. DD-RSH-CAM's share of exact exchange falls from 100% at short range to 9% at long range, which is the inverse of the crystal's electronic permittivity, and is half way between at 0.4 Å.", "At each structure's end our DFT code searched for a lower electronic state, with the net spin free. The atoms were held in that search, so it can miss a state that is lower only once they have moved. For the states that count it found none more than 0.03 eV lower.", "With r²SCAN, VASP also relaxed the states that are stable or nearly so in a larger supercell, of 128 atoms whose images lie 16.0 Å apart, and corrected them likewise. That changed their energies by −0.01 eV at −1. In that cell they and the perfect crystal were last relaxed with four k-points in place of one, which by itself changed their energies by up to 0.01 eV. DD-RSH-CAM wasn't run in that cell, and its energies at those charges are given the same changes. Any other charge takes the change of the nearest one that was repeated.", "As the Fermi level rises through the gap, the defect's charge goes from 0 to −1. (0/−1) is shallow: no deeper state of its hole was found, and a hydrogen-like model with a calculated band mass of 0.45 free-electron masses binds it by roughly 0.036 eV. No positive state was found to be stable in the gap.", "Counting from the valence-band top, the study from r²SCAN's energies, in HSE06's gap of 1.5 eV, has (0/−1) shallow, about 0.036 eV from the valence-band top by a hydrogen-like model.", "At a charge of −1, it has 4 As at 2.28 Å, where Ga had 4 As at 2.46 Å.", "In DD-RSH-CAM some of the charge is in a band at a charge of 0, so that state is left out.", "The defect's own relaxation in DD-RSH-CAM gained 0.00 eV at −1.", "These further numbers aren't settled. A state at a charge of 0 isn't counted, since some of the charge is in a band. If it is counted, then by DD-RSH-CAM's own states, at 0 and −1, (0/−1) lies 0.11 eV above the valence-band top. The energy of so spread a hole depends on the cell. At its one k-point, the perfect crystal's highest filled level lies 0.22 eV below the valence-band top, and the hole gains up to 0.15 eV by exchange with itself.", "A shallow level's depth isn't the hybrid's own, since the model takes the mass and permittivity that the study in r²SCAN used."]}, "run_times": ["HSE06 single point, with a search for lower states, in our DFT code (64 atoms): 180 s on 8 vCPUs (AMD EPYC).", "HSE06 relaxation, with a search for lower states, in our DFT code, 3 runs (64 atoms): 117 to 693 s each on 8 vCPUs (AMD EPYC, Intel Xeon).", "HSE06 band edges of the host in our DFT code, 2 runs (16 atoms): 17 to 40 s each on 16 vCPUs (AMD EPYC, Intel Xeon).", "HSE06 relaxation of the host's own cell in our DFT code (16 atoms): 37 s on 16 vCPUs (Intel Xeon).", "DD-RSH-CAM single point, with a search for lower states, in our DFT code (64 atoms): 259 s on 8 vCPUs (AMD EPYC).", "DD-RSH-CAM relaxation, with a search for lower states, in our DFT code, 3 runs (64 atoms): 169 to 1,118 s each on 8 vCPUs (AMD EPYC, Intel Xeon).", "DD-RSH-CAM band edges of the host in our DFT code (16 atoms): 20 s on 16 vCPUs (AMD EPYC).", "DD-RSH-CAM relaxation of the host's own cell in our DFT code (16 atoms): 61 s on 8 vCPUs (AMD EPYC).", "DD-RSH-CAM band edges of the host in our DFT code (16 atoms): 48 s on 8 vCPUs (AMD EPYC).", "HSE06 single point of a reference in our DFT code, 2 runs (2 to 4 atoms): 12 to 23 s each on 8 vCPUs (AMD EPYC).", "r²SCAN single point, with a search for lower states, in our DFT code, 2 runs (64 atoms): 52 to 164 s each on 8 vCPUs (AMD EPYC, Intel Xeon).", "r²SCAN single point of a reference in our DFT code, 2 runs (2 to 4 atoms): 4 s each on 8 vCPUs (AMD EPYC)."]}